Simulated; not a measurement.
{"material": "amorphous Ge₉Se₇₅S₁₆", "family": "infrared chalcogenide glasses", "design": {"base": "Se", "second": "Ge", "second_percent": 9, "third": "S", "third_percent": 16, "fourth": null, "fourth_percent": 0}, "nominal_atomic_percent": {"Ge": 9.0, "S": 16.0, "Se": 75.0}, "method": "A learned potential (a NEP) cooled 6 melts of about 100 atoms (starting temperature 1200 K) at 0.7 K/ps, under 0.3 GPa, and another, PET-MAD, annealed them. r²SCAN+rVV10 then relaxed each glass's atoms and volume at 0 K. The melts were cooled under a load, which was chosen to bring six trial glasses near their measured densities. So fast a quench leaves more disorder than a real glass has, and the composition may really crystallise or unmix. VASP then calculated the cells in r²SCAN+rVV10 at one k-point, without spin. A learned potential proposes how the ions follow a strain or a field, and directions in which it slides are pinned. That can leave one cell's modulus a fifth too high. The moduli are Voigt's averages, an upper bound. Neighbours are counted within 0.4 Å of the sum of their covalent radii but not across four-membered rings, and their means are over the atoms. The mean bond length averages each kind of bond's median. The formation energy is from the elements' crystals and molecules, with no correction. The electrons' responses are plain r²SCAN's. The spectrum is of independent electrons on a finer mesh, with the empty bands raised by HSE06's shift. Tauc's line is fitted where α is 100,000 to 400,000 per cm. The index is at 1550 nm, from that spectrum alone. The index leaves out the defects' absorption, below the Tauc gap or under 0.25 eV in r²SCAN. A nearly gapless cell's index can be a fifth from the others'.", "check_against_measurements": {"summary": "Against measurements on chalcogenide films and glasses, this method's mean error, and its root-mean-square error in a change, were: density 3% low and 4% (32 cases, and 1 with no value); Young's modulus 14% low and 20% (32 cases); index 7% high and 11% (18 cases); dielectric constant κ 4% high and 24% (8 cases, and 2 with no value); Tauc gap 22% low and 29% (27 cases). Over amorphous materials of all sorts, they were 1% high and 2% for 50 bond lengths, and 1% high and 13% for 53 coordination numbers. Between like materials the Tauc gap did no better than predicting no change. There were too few cases to judge dielectric constant κ. No formation energy or thermal conductivity was compared.", "properties": {"density": {"bar": "met", "least_change_taken_as_resolved": "10%"}, "Young's modulus": {"bar": "missed, with an error in a change of 20%, against a bar of 13% and 44% for predicting no change", "least_change_taken_as_resolved": "22%"}, "refractive index": {"bar": "missed, with an error in a change of 11%, against a bar of 3.5% and 22% for predicting no change", "least_change_taken_as_resolved": "13%"}, "mean bond length": {"bar": "missed, with an error in a change of 2.7% among films, against a bar of 2% and 22% for predicting no change", "least_change_taken_as_resolved": "4%"}, "mean coordination number": {"bar": "missed, with an error in a change of 13% (15% among films), against a bar of 10% and 69% for predicting no change", "least_change_taken_as_resolved": "17%"}}, "failed": {"Tauc gap, between like materials": "an error in a change of 29%, against a bar of 9% and 24% for predicting no change"}}, "remarks": ["Tauc's line is fitted to the cells' mean r²SCAN spectrum of independent electrons, raised by that much, where α is 100,000 to 400,000 cm⁻¹."], "density_g_per_cm3": {"mean": 3.891, "standard_error": 0.032, "cells": 6}, "youngs_modulus_gpa": {"mean": 12.341, "standard_error": 0.404, "cells": 6}, "refractive_index": {"mean": 2.473, "standard_error": 0.027, "cells": 4}, "static_dielectric_constant": {"mean": 7.414, "standard_error": 0.237, "cells": 4}, "tauc_gap_ev": {"mean": 1.718, "standard_error": 0.029, "cells": 4}, "mean_coordination": {"mean": 2.18, "standard_error": 0.0, "cells": 6}, "mean_bond_length_angstrom": {"mean": 2.325, "standard_error": 0.001, "cells": 6}, "formation_energy_ev_per_atom": {"mean": 0.012, "standard_error": 0.003, "cells": 6}, "neighbours": {"Ge": {"S": {"number": 1.019, "median_distance_angstrom": 2.257}, "Se": {"number": 2.981, "median_distance_angstrom": 2.387}}, "S": {"Ge": {"number": 0.573, "median_distance_angstrom": 2.257}, "S": {"number": 0.229, "median_distance_angstrom": 2.031}, "Se": {"number": 1.198, "median_distance_angstrom": 2.213}}, "Se": {"Ge": {"number": 0.358, "median_distance_angstrom": 2.387}, "S": {"number": 0.256, "median_distance_angstrom": 2.213}, "Se": {"number": 1.387, "median_distance_angstrom": 2.357}}}, "spectrum": {"note": "Near and below the gap it includes the defect states that so fast a quench leaves.", "photon_energy_ev": [0.7, 1.2, 1.7, 2.2, 2.7, 3.2, 3.7, 4.2, 4.7], "epsilon_2": [0.0, 0.0, 0.0, 1.066, 3.724, 5.734, 6.697, 6.822, 6.201]}, "notes_on_the_results": {"remarks": ["HSE06's highest filled and lowest empty levels at Γ, which may be a defect's, lie 2.04, 1.97, 1.92, 1.93 eV apart in the cells. It puts the six levels on each side of the gap 0.65 eV further apart, on average, than r²SCAN does.", "The cells' own indices are 2.467, 2.400, 2.507, 2.518, and those cells' mean density is 3.891 g/cm³."]}, "run_times": ["melt and quench on a learned NEP in LAMMPS, and an anneal on PET-MAD-S 1.6, 6 runs (100 atoms): 706 to 990 s each on 4 vCPUs (AMD EPYC, Intel Xeon).", "r²SCAN+rVV10 relaxation in VASP, 6 runs (100 atoms): 595 to 2,080 s each on 16 vCPUs (AMD EPYC, Intel Xeon).", "r²SCAN response to a field in VASP, 4 runs (100 atoms): 1,638 to 2,418 s each on 16 vCPUs (AMD EPYC, Intel Xeon).", "r²SCAN+rVV10 force constants in VASP, 4 runs (100 atoms): 635 to 904 s each on 16 vCPUs (AMD EPYC, Intel Xeon).", "r²SCAN+rVV10 elastic constants in VASP, 6 runs (100 atoms): 849 to 1,435 s each on 16 vCPUs (AMD EPYC, Intel Xeon).", "HSE06 levels in VASP, 4 runs (100 atoms): 166 to 228 s each on 16 vCPUs (AMD EPYC, Intel Xeon).", "r²SCAN optical spectrum in VASP, 4 runs (100 atoms): 501 to 804 s each on 16 vCPUs (AMD EPYC, Intel Xeon)."]}